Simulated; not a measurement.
{"formula": "CrU2N3", "space_group": "Immm", "property": "magnetic ground state among collinear orders", "method": {"name": "r²SCAN", "program": "dft", "known_error": "On compounds of Ce, Yb and the actinides in our tests, it told rightly whether a magnet has a net moment or is an antiferromagnet in 29 of 41, and gave moments to 30 of 43 that have no magnetic order."}, "notes": ["The moments are spins alone, and a site's is that within a sphere whose radius is about 0.4 of its atom's shortest bond.", "The values with spin–orbit coupling rest on a further run, with no atom moved and the spins started along c. All the others leave it out.", "A partly filled 5f shell has several states in r²SCAN, and a calculation can end in one that is up to 0.1 eV per atom above the lowest, with another gap and another ranking of the magnetic orders. In our tests, r²SCAN's volumes for metals with moments on uranium ran from 4% too small to 7% too large. In our tests against measurement, r²SCAN bound U₂N₃ too strongly, by 0.12 to 0.15 eV per atom, though it had UN's formation energy right.", "The moments on uranium are the spins alone, without the orbital moment, which opposes the spin and is usually as large or larger. The real moments on uranium, and their order, may be quite different, and in many such metals they vanish.", "DFT can miss strong correlation in the 5f bands of uranium, so the real states at the Fermi level may be quite different.", "r²SCAN can give a metal moments that are too large, or that the real one lacks, and can choose the wrong order.", "r²SCAN puts the magnetic metals Cr, Fe and Co too low in energy beside many of their compounds, so this crystal's energy above the hull may be too high."], "caution": "Some of these results are doubtful; see the notes after them.", "structure": {"cell": {"a": 3.329, "b": 3.798, "c": 12.313}, "sites": [["Cr", "2a", 0, 0, 0], ["U", "4i", 0, 0, 0.3536], ["N", "2d", 0.5, 0, 0.5], ["N", "4i", 0, 0, 0.168]], "relaxed_in": "r²SCAN", "starting_structure": "a calculated one from the Materials Project"}, "values": {"magnetic_order": "antiferromagnetic", "kind_of_order_is_decided_in_this_method": false, "net_moment_μB_per_formula_unit": 0.0, "site_moments_μB": {"Cr": [1.91, -1.91], "U": [1.44, -1.44]}, "with_spin_orbit": {"sizes_of_spin_moments_μB": {"Cr": 1.89, "U": 1.24}}, "without_it_on_the_same_k_points": {"sizes_of_spin_moments_μB": {"Cr": 1.91, "U": 1.44}}, "list_of_orders": [{"order": "Cr opposed to U (spins opposed in all of the Cr–U pairs at 3.10 Å, none of the Cr–Cr pairs at 3.34 Å, none of the U–U pairs at 3.58 Å, none at 3.60 Å, none of the Cr–Cr pairs at 3.78 Å, all of the Cr–U pairs at 4.36 Å and none of the U–U pairs at 4.90 Å)", "energy_meV_per_magnetic_atom": 0}, {"order": "the ground state's order (spins opposed in half of the Cr–U pairs at 3.10 Å, none of the Cr–Cr pairs at 3.34 Å, all of the U–U pairs at 3.58 Å, half at 3.60 Å, all of the Cr–Cr pairs at 3.78 Å, all of the Cr–U pairs at 4.36 Å and all of the U–U pairs at 4.90 Å)", "energy_meV_per_magnetic_atom": 7.4}, {"order": "spins opposed in half of the Cr–U pairs at 3.10 Å, all of the Cr–Cr pairs at 3.34 Å, none of the U–U pairs at 3.58 Å, half at 3.60 Å, all of the Cr–Cr pairs at 3.78 Å, all of the Cr–U pairs at 4.36 Å and all of the U–U pairs at 4.90 Å", "energy_meV_per_magnetic_atom": 26}]}, "ground_state": {"method": "r²SCAN", "program": "dft", "energy_above_hull_meV_per_atom": 27}, "notes_on_the_results": {"notes": ["By their coarse meshes of k-points, the list's energies can be several meV off.", "The magnetic order is undecided, since the lowest states are too close to rank with confidence. One of them has a net moment of 1.8 μB per formula unit, and the values are for another. Spins are opposed in half of the Cr–U pairs at 3.10 Å and in none of the Cr–Cr pairs at 3.33 Å. The spins form alternating (011) layers, 1.1 to 1.3 Å apart. The pairs that N bridges at over 140° are Cr–N–Cr at 3.80 Å (180°), all opposed; Cr–N–U at 4.35 Å (180°), all opposed; and U–N–U at 4.91 Å (180°) and 5.05 Å (168°), all opposed.", "This is the lowest state found from 17 collinear starts. The list's distances and energies, per Cr or U atom, are from rougher runs with fewer k-points, on the structure relaxed from parallel spins. With the two compared states relaxed and with the full k-points, this state lies 3.4 meV per Cr or U atom below the state that parallel spins led to. The order that is lowest in the list ends 3.4 meV per Cr or U atom above this one. Some spins of a parallel start turned over by themselves, so there is no relaxed parallel state to compare with. The list leaves out further states, from +30 up.", "In its magnetic order, a distortion strains the crystal by up to 0.6% and shifts atoms by up to 0.05 Å, which is averaged out in the structure that is given."]}}